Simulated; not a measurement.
{"formula": "TiSe", "space_group": "Pnma", "property": "phonon spectrum", "method": {"name": "harmonic phonons by finite displacements in r²SCAN", "program": "The DFT code for the forces and phonopy 4.13 for the interpolation, with our own scripts for the force constants and sums", "known_error": "In our tests on crystals that r²SCAN makes magnetic metals, the highest optical frequency at Γ, without any longitudinal shift, was typically 4% from the measured one and at worst 19% (12 crystals), but it gave a stable ferromagnet (hcp Co) a large imaginary mode in two programs."}, "notes": ["The force constants are from frozen waves at 8 distinct wavevectors, on a superlattice that is at least 6 Å across.", "The electrons are smeared by 0.15 eV, which weakens any anomaly that comes from the Fermi surface.", "On a superlattice under 10 Å across the displacements may be off by 5% or more, since it has few of the long waves on which they rest.", "The sums over the modes are given whether or not the crystal survives to each temperature, and leave out anharmonicity, thermal expansion, the electrons' part and the spins' part.", "The k-points can move a metal's low modes far: in our tests a denser mesh raised one by half in one metal, and made a large imaginary one real in another.", "The spectrum is that of this magnetic state, and weak moments that the real metal lacks could hide an instability.", "An instability that the Fermi surface causes between the calculated wavevectors could be missed, as could a weak one to a uniform strain.", "The Debye temperature is that of a Debye spectrum with the same mean frequency, and can lie far from the usual one, which rests on the sound waves.", "The dispersion's lines are in the reciprocal axes of the conventional cell, and run from Γ up to the wave that doubles the primitive cell. A point with * is interpolated, which is least sure for the lowest branches, and can make a real mode imaginary. On a superlattice under 10 Å across, a low mode with * can be off by half or more, as one was in our test of HfVGe.", "Wavevectors q are in the reciprocal axes of the conventional cell.", "The remaining notes are on the crystal's structure and ground state.", "A real form can lie above another if it is made at high pressure or temperature. DFT can also misrank two forms, as r²SCAN puts rutile above anatase, and hcp Co above bcc."], "caution": "Some of these results are doubtful; see the notes after them.", "structure": {"cell": {"a": 6.44, "b": 3.496, "c": 6.241}, "sites": [["Ti", "4c", 0.0058, 0.25, 0.192], ["Se", "4c", 0.2164, 0.25, 0.5834]], "relaxed_in": "r²SCAN", "starting_structure": "a measured one from the Crystallography Open Database"}, "values": {"has_imaginary_modes": false, "highest_frequency_cm-1": 300, "optical_frequencies_at_gamma_cm-1": [110, 130, 143, 154, 155, 166, 168, 180, 195, 202, 206, 222, 230, 246, 247, 261, 264, 266, 274, 278, 292], "frequencies_at_zone_boundary_cm-1": {"q = (0, 0, 1/2)": [77, 77, 92, 92, 131, 131, 141, 141, 160, 160, 170, 170, 212, 212, 230, 230, 246, 246, 248, 248, 261, 261, 291, 291], "q = (1/2, 0, 0)": [88, 88, 104, 104, 122, 122, 133, 133, 133, 133, 178, 178, 224, 224, 230, 230, 242, 242, 273, 273, 277, 277, 286, 286], "q = (1/2, 0, 1/2)": [90, 90, 105, 105, 119, 119, 122, 122, 161, 161, 178, 178, 223, 223, 231, 231, 239, 239, 265, 265, 276, 276, 288, 288], "q = (0, 1/2, 1/2)": [95, 95, 124, 124, 147, 147, 153, 153, 168, 168, 210, 210, 220, 220, 222, 222, 227, 227, 243, 243, 268, 268, 300, 300], "q = (0, 1/2, 0)": [112, 112, 126, 126, 139, 139, 147, 147, 169, 169, 196, 196, 209, 209, 225, 225, 227, 227, 242, 242, 268, 268, 298, 298], "q = (1/2, 1/2, 0)": [114, 114, 114, 114, 155, 155, 155, 155, 174, 174, 174, 174, 213, 213, 213, 213, 243, 243, 243, 243, 283, 283, 283, 283], "q = (1/2, 1/2, 1/2)": [124, 124, 124, 124, 146, 146, 146, 146, 170, 170, 170, 170, 220, 220, 220, 220, 237, 237, 237, 237, 283, 283, 283, 283]}, "dispersion_cm-1": {"(ζ, 0, 0)": {"ζ = 0": [0, 0, 0, 110, 130, 143, 154, 155, 166, 168, 180, 195, 202, 206, 222, 230, 246, 247, 261, 264, 266, 274, 278, 292], "ζ = 1/8*": [24, 27, 35, 112, 127, 139, 150, 157, 160, 164, 181, 192, 206, 209, 225, 229, 244, 247, 260, 267, 268, 275, 279, 292], "ζ = 1/4*": [47, 54, 70, 117, 118, 132, 139, 146, 155, 160, 182, 182, 213, 215, 228, 231, 241, 247, 262, 271, 274, 276, 280, 291], "ζ = 3/8*": [68, 80, 101, 105, 124, 126, 127, 130, 144, 154, 175, 181, 221, 222, 226, 236, 237, 245, 267, 275, 277, 278, 281, 289], "ζ = 1/2": [88, 88, 104, 104, 122, 122, 133, 133, 133, 133, 178, 178, 224, 224, 230, 230, 242, 242, 273, 273, 277, 277, 286, 286]}, "(0, ζ, 0)": {"ζ = 0": [0, 0, 0, 110, 130, 143, 154, 155, 166, 168, 180, 195, 202, 206, 222, 230, 246, 247, 261, 264, 266, 274, 278, 292], "ζ = 1/8*": [36, 50, 57, 120, 132, 138, 147, 158, 165, 172, 180, 186, 203, 204, 227, 232, 244, 245, 262, 263, 263, 270, 281, 293], "ζ = 1/4*": [73, 93, 104, 125, 138, 140, 140, 157, 159, 165, 182, 184, 201, 209, 231, 236, 236, 239, 253, 254, 267, 267, 287, 295], "ζ = 3/8*": [106, 115, 119, 124, 127, 140, 150, 160, 161, 171, 176, 192, 204, 218, 225, 228, 232, 239, 240, 245, 267, 269, 293, 298], "ζ = 1/2": [112, 112, 126, 126, 139, 139, 147, 147, 169, 169, 196, 196, 209, 209, 225, 225, 227, 227, 242, 242, 268, 268, 298, 298]}, "(0, 0, ζ)": {"ζ = 0": [0, 0, 0, 110, 130, 143, 154, 155, 166, 168, 180, 195, 202, 206, 222, 230, 246, 247, 261, 264, 266, 274, 278, 292], "ζ = 1/8*": [21, 23, 35, 108, 129, 142, 153, 155, 167, 169, 176, 191, 203, 210, 221, 230, 246, 247, 260, 262, 265, 271, 281, 292], "ζ = 1/4*": [42, 47, 70, 101, 123, 139, 149, 154, 167, 168, 169, 181, 205, 217, 219, 229, 247, 247, 257, 257, 262, 267, 286, 291], "ζ = 3/8*": [60, 70, 91, 102, 111, 139, 144, 153, 155, 168, 169, 170, 208, 216, 224, 230, 247, 248, 250, 250, 261, 263, 290, 291], "ζ = 1/2": [77, 77, 92, 92, 131, 131, 141, 141, 160, 160, 170, 170, 212, 212, 230, 230, 246, 246, 248, 248, 261, 261, 291, 291]}}, "density_of_states": {"bin_width_cm-1": 20, "percent_of_modes": [0, 0, 1, 1, 3, 9, 10, 11, 10, 5, 8, 14, 8, 11, 9]}, "mean_frequency_cm-1": 193, "mean_frequency_by_element_cm-1": {"Ti": 215, "Se": 172}, "debye_temperature_of_the_mean_frequency_K": 371, "widest_gap_cm-1": 0, "zero_point_energy_meV_per_atom": 36.0, "vibrational_free_energy_meV_per_atom": {"50 K": 36, "100 K": 33, "200 K": 18, "298 K": -7, "600 K": -127, "1000 K": -346}, "vibrational_entropy_J_per_K_mol_atoms": {"50 K": 1.7, "100 K": 8.0, "200 K": 20.3, "298 K": 29.2, "600 K": 45.9, "1000 K": 58.5}, "isochoric_heat_capacity_J_per_K_mol_atoms": {"50 K": 4.7, "100 K": 13.8, "200 K": 21.1, "298 K": 23.1, "600 K": 24.5, "1000 K": 24.8}, "isochoric_specific_heat_at_298_K_J_per_g_K": 0.364, "mean_on_site_force_constant_N_per_m": {"Ti": 141, "Se": 153}, "rms_displacement_along_one_axis_at_298_K_Å": {"Ti": 0.074, "Se": 0.07}, "rms_displacement_along_one_axis_at_0_K_Å": {"Ti": 0.043, "Se": 0.038}, "rms_displacement_by_axis_at_298_K_Å": {"Ti": {"a": 0.067, "b": 0.081, "c": 0.074}, "Se": {"a": 0.072, "b": 0.067, "c": 0.072}}}, "ground_state": {"method": "r²SCAN", "program": "dft", "energy_above_hull_meV_per_atom": 13, "magnetic_order": "antiferromagnetic"}, "notes_on_the_results": {"notes": ["The zone's boundary is listed only where a wave doubles the cell. The softest mode there has 60% of its kinetic energy on Se and 40% on Ti, and moves the atoms mostly along b.", "The spectrum has no gap wider than 6 cm⁻¹.", "It's calculated as a metal, without LO–TO splitting, so if the real crystal has a gap, the top of each band of modes may be too low.", "The forces are those of its calculated antiferromagnetic order at 0 K.", "The remaining notes are on the crystal's structure and ground state.", "The crystal lies 13 meV per atom above another structure of this formula, one built by analogy with a form of TiS, in space group P-6m2.", "DFT often gives a metal weak moments that the real one lacks, so this one's may not be real."]}, "run_times": {"this_property": ["r²SCAN single point, 29 runs (spin-polarised): from 29 s (8 atoms, 640 k-points) to 23 min (16 atoms, 320 k-points) on 16 vCPUs, summing to 2.9 h.", "r²SCAN single point, 4 runs (spin-polarised): from 2.4 min (8 atoms, 640 k-points) to 15 min (16 atoms, 320 k-points) on 32 vCPUs, summing to 34 min.", "r²SCAN single point, with its SCF unconverged (16 atoms, 320 k-points, spin-polarised): 20 min on 16 vCPUs (AMD EPYC).", "phonopy, phonon spectrum and thermal properties from given force constants (8 atoms): 2 s on 4 vCPUs (Intel Xeon).", "phonopy, phonon density of states from given force constants (8 atoms): 1 s on 4 vCPUs (Intel Xeon).", "phonopy, phonon dispersion from given force constants (8 atoms): 1 s on 4 vCPUs (Intel Xeon).", "Together these used 70 vCPU-hours."]}}